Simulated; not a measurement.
{"formula": "C14H6Cl2CuN2O8", "space_group": "P-1", "property": "relaxed structure and formation energy", "method": {"name": "r²SCAN+rVV10", "program": "dft", "known_error": "On molecular and organic crystals with hydrogen in our tests, none with a Hubbard U, it put 14 formation energies 0.1 eV per atom below their measured enthalpies, and made volumes 5% too small, on average. Its competing phases and elements may have used any of our builds. Put on one zero, their energies agreed within 0.13 meV per atom in nine of ten, but about one magnetic run in fifty ended in another state."}, "notes": ["The hull is built from a list of measured and predicted phases of these elements, in the same method. Most of those were relaxed by a learned potential and then loosely by DFT, which in a few left the potential's cell as it was.", "In our tests the cohesive energies of 22 transition metals missed by 0.4 eV per atom on average, and a compound carries its elements' errors in proportion.", "An organic compound can lie far above the hull and still keep, since its bonds change only over high barriers.", "The groups are judged by their atoms' distances, and leave out bonds to metals.", "A label such as C1 counts that element's sites, in the structure's order.", "The formation energy is relative to fcc Cu, graphite, O₂ molecules, N₂ molecules, H₂ molecules and Cl₂ molecules.", "Our list of phases has no other structure of this formula, so none was compared.", "r²SCAN binds monovalent Cu in oxides too weakly against divalent Cu and the metal, by about 0.1 eV for each Cu atom in our test against measurement. So it makes Cu₂O unstable against CuO and Cu, though the real one is stable. r²SCAN binds monovalent Cu in halides too weakly against divalent Cu and the metal, by 0.3 to 0.5 eV for each Cu atom in our tests against measurement. So it makes the real CuCl, CuBr and CuI unstable, and halides with less Cu too stable.", "Its gap is called direct or indirect in the zone of the magnetic cell, which is twice as large as the crystal's primitive cell and folds its bands.", "Without a U, the gap in r²SCAN+rVV10 of a compound with moments on an open d shell can be several times too narrow.", "r²SCAN+rVV10 can choose the wrong magnetic order, or give one to a crystal that really has none."], "structure": {"cell": {"a": 4.978, "b": 11.63, "c": 13.845, "alpha": 83.48, "beta": 84.97, "gamma": 85.49}, "sites": [["Cu", "2i", 0.2092, 0.0508, 0.4711], ["C", "2i", 0.0151, 0.7835, 0.0638], ["C", "2i", 0.0177, 0.8688, 0.2456], ["C", "2i", 0.0247, 0.9094, 0.3437], ["C", "2i", 0.1278, 0.2262, 0.7635], ["C", "2i", 0.1305, 0.2664, 0.8539], ["C", "2i", 0.156, 0.9206, 0.1621], ["C", "2i", 0.1611, 0.8782, 0.0724], ["C", "2i", 0.2442, 0.8225, 0.5862], ["C", "2i", 0.224, 0.4427, 0.277], ["C", "2i", 0.249, 0.4383, 0.3759], ["C", "2i", 0.3829, 0.3647, 0.2234], ["C", "2i", 0.4161, 0.7247, 0.6335], ["C", "2i", 0.4387, 0.7196, 0.7331], ["C", "2i", 0.4294, 0.3555, 0.4195], ["O", "2i", 0.0063, 0.1824, 0.405], ["O", "2i", 0.1375, 0.1148, 0.1819], ["O", "2i", 0.1602, 0.1217, 0.5927], ["O", "2i", 0.2143, 0.9715, 0.3548], ["O", "2i", 0.298, 0.4157, 0.5703], ["O", "2i", 0.3528, 0.7065, 0.4423], ["O", "2i", 0.37, 0.9084, 0.5456], ["O", "2i", 0.4732, 0.9695, 0.8614], ["N", "2i", 0.2841, 0.0301, 0.1626], ["N", "2i", 0.4594, 0.3544, 0.5227], ["H", "2i", 0.0133, 0.75, -0.006], ["H", "2i", 0.0854, 0.5066, 0.2413], ["H", "2i", 0.1319, 0.4992, 0.4189], ["H", "2i", 0.2373, 0.2681, 0.6999], ["H", "2i", 0.2725, 0.9202, 0.0091], ["H", "2i", 0.323, 0.7816, 0.7758], ["Cl", "2i", 0.3199, 0.3827, 0.8632], ["Cl", "2i", 0.3619, 0.3743, 0.0992]], "relaxed_in": "r²SCAN+rVV10", "before_relaxation": {"source": "a measured one from the Crystallography Open Database", "space_group": "P-1", "cell": {"a": 5.035, "b": 11.8, "c": 13.86, "alpha": 84.54, "beta": 85.55, "gamma": 85.61}, "sites": [["Cu", "2i", 0.2134, 0.052, 0.4714], ["C", "2i", 0.0212, 0.7769, 0.0643], ["C", "2i", 0.0247, 0.8683, 0.2438], ["C", "2i", 0.0272, 0.9119, 0.342], ["C", "2i", 0.1152, 0.2281, 0.7641], ["C", "2i", 0.1169, 0.2706, 0.8536], ["C", "2i", 0.1569, 0.9168, 0.1602], ["C", "2i", 0.1618, 0.8721, 0.0714], ["C", "2i", 0.2463, 0.8251, 0.583], ["C", "2i", 0.2481, 0.4361, 0.2728], ["C", "2i", 0.2609, 0.4338, 0.3721], ["C", "2i", 0.4063, 0.3577, 0.2218], ["C", "2i", 0.4123, 0.7295, 0.6315], ["C", "2i", 0.425, 0.7256, 0.7316], ["C", "2i", 0.4307, 0.352, 0.4183], ["O", "2i", 0.0009, 0.1799, 0.4098], ["O", "2i", 0.142, 0.1097, 0.1761], ["O", "2i", 0.1564, 0.1177, 0.5956], ["O", "2i", 0.2124, 0.9746, 0.3539], ["O", "2i", 0.2829, 0.4139, 0.5683], ["O", "2i", 0.3681, 0.7052, 0.4392], ["O", "2i", 0.3711, 0.9095, 0.5425], ["O", "2i", 0.4732, 0.9763, 0.86], ["N", "2i", 0.2865, 0.0244, 0.1603], ["N", "2i", 0.4497, 0.3528, 0.5233], ["H", "2i", 0.02, 0.7455, 0.0053], ["H", "2i", 0.1339, 0.4899, 0.2403], ["H", "2i", 0.1571, 0.4864, 0.4073], ["H", "2i", 0.206, 0.2632, 0.7097], ["H", "2i", 0.2577, 0.9052, 0.0173], ["H", "2i", 0.322, 0.7781, 0.7671], ["Cl", "2i", 0.2987, 0.3884, 0.8618], ["Cl", "2i", 0.3993, 0.3647, 0.0969]]}}, "values": {"formation_energy_eV_per_atom": -0.273, "energy_above_hull_meV_per_atom": 443, "cohesive_energy_eV_per_atom": 5.15, "band_gap_eV": 1.57, "gap_is_direct": true, "least_direct_gap_eV": 1.57, "density_g_per_cm3": 1.95, "volume_Å3_per_atom": 11.99, "magnetic_order": "antiferromagnetic", "kind_of_order_is_decided_in_this_method": true, "net_moment_μB_per_formula_unit": 0.0, "covalent_groups_of_non_metals_per_formula_unit": {"C7H3ClNO4": 2}, "dimensions_of_bonding": 1, "is_polar": false, "nearest_neighbours_Å": {"C–H": 1.08, "O–N": 1.22, "C–O": 1.25, "C–C": 1.38, "C–Cl": 1.72, "Cu–O": 1.94}, "neighbours": {"Cu": "5 O at 1.94 to 2.17 Å and 1 Cu at 2.50 Å [CuO₅ square pyramid]", "C1, C4, C7, C9, C10 and C13": "1 H at 1.08 Å and 2 C at 1.38 to 1.39 Å (C–C–C 119 to 120°)", "C2 and C12": "3 C at 1.39 to 1.49 Å", "C3 and C8": "2 O at 1.25 to 1.27 Å (126 to 127° apart) and 1 C at 1.49 Å", "C5 and C11": "2 C at 1.39 Å (122° apart) and 1 Cl at 1.72 to 1.73 Å", "C6 and C14": "2 C at 1.38 to 1.39 Å and 1 N at 1.45 to 1.47 Å", "O1, O3 and O4": "1 C at 1.25 to 1.26 Å and 1 Cu at 1.94 to 1.95 Å (C–O–Cu 115 to 120°)", "O2, O5, O6 and O8": "1 N at 1.22 to 1.23 Å", "O7": "1 C at 1.27 Å and 2 Cu at 2.00 and 2.17 Å", "N1 and N2": "2 O at 1.22 to 1.23 Å (123 to 125° apart) and 1 C at 1.45 to 1.47 Å", "H1, H2, H3, H4, H5 and H6": "1 C at 1.08 Å", "Cl1 and Cl2": "1 C at 1.72 to 1.73 Å"}, "lowest_mixture_of_other_formulas": [{"formula": "CO2", "space_group": "Pa-3", "share_of_atoms": 0.364, "formation_energy_eV_per_atom": -1.384, "structure_is_from": "the Materials Project"}, {"formula": "C", "share_of_atoms": 0.303}, {"formula": "NH4Cl", "space_group": "P-43m", "share_of_atoms": 0.273, "formation_energy_eV_per_atom": -0.706, "structure_is_from": "the Materials Project"}, {"formula": "Cu3Cl4", "space_group": "I-42m", "share_of_atoms": 0.026, "formation_energy_eV_per_atom": -0.725, "structure_is_from": "OQMD"}, {"formula": "Cu", "share_of_atoms": 0.019}, {"formula": "N2", "space_group": "P4_2/mnm", "share_of_atoms": 0.015, "formation_energy_eV_per_atom": -0.047, "structure_is_from": "the Materials Project"}], "energy_above_that_mixture_meV_per_atom": 443}, "measured": ["Measured at 100 K: a = 5.035 Å, b = 11.800 Å, c = 13.860 Å, α = 84.54°, β = 85.55° and γ = 85.61° (Lim et al., Acta Crystallographica E, 2009; COD 2220736). The relaxed volume is 2.9% smaller. In the measured cell, the relaxed fractional coordinates put every atom but H within 0.22 Å of its measured place, and every H within 0.31 Å. A measured place of H is often rough, above all where it was found with X-rays, which hardly see H and put it too near the atom that it is bonded to."], "notes_on_the_results": {"notes": ["DFT reaches this structure both by itself and after a learned potential has taken the relaxation's first steps. No distortion of lower symmetry was looked for, except any that an order of spins or orbitals brings, so the crystal may be unstable against one.", "Through its 5 O, Cu shares an edge with 1 Cu. That count leaves out C, N and Cl.", "The strongest bonds, judged by their lengths, form chains, and the shortest contact between those is O–H at 2.23 Å. Between atoms other than H it is C–O at 3.10 Å."]}, "run_times": {"relaxation_and_ground_state": ["The learned potential PET-MAD, first guess at the structure, which DFT may not use (66 atoms): 33 s on 4 vCPUs (Intel Xeon).", "r²SCAN+rVV10 single point, 25 runs: from 8 s (66 atoms, 8 k-points, light settings) to 27 s (132 atoms, 8 k-points, spin-polarised, light settings) on 16 vCPUs (AMD EPYC), summing to 8.3 min.", "r²SCAN+rVV10 relaxation, 8 runs (spin-polarised): from 38 s (66 atoms, 8 k-points, 8 steps) to 3.2 min (132 atoms, 36 k-points, 2 steps) on 16 vCPUs (AMD EPYC), summing to 15 min.", "r²SCAN+rVV10 single point with band energies, 2 runs (132 atoms, 36 k-points, spin-polarised): 2.5 min (bands at 29 k-points) and 3.0 min (bands at 44 k-points) on 16 vCPUs (AMD EPYC).", "Together these used 7.7 vCPU-hours."]}}